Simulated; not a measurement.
{"formula": "Cs2ReH9", "space_group": "P-62m", "property": "spin–orbit splittings at the band edges", "method": {"name": "r²SCAN with spin–orbit coupling", "program": "dft", "known_error": "In our tests on 11 semiconductors with no atom heavier than tellurium, r²SCAN's split-off energies were typically 5% under the measured ones (in Carrier and Wei, arXiv:cond-mat/0403409), while its gaps are usually too narrow, and its spin splittings have had only one test against measurement (Sakano et al., arXiv:1205.3005)."}, "notes": ["The bands, and so the gap, were made self-consistent with spin–orbit coupling, with no atom moved.", "Coordinates of k are in the reciprocal axes of the conventional cell.", "The remaining notes are on the crystal's structure and ground state.", "The gap in r²SCAN is typically 20 to 30% too narrow, by our tests.", "With spin–orbit coupling a gap in r²SCAN is usually too narrow, so it needn't be nearer the real one than the gap without."], "structure": {"cell": {"a": 10.444, "c": 6.03}, "sites": [["Cs", "3f", 0.41, 0, 0], ["Cs", "3g", 0.7385, 0, 0.5], ["Re", "1a", 0, 0, 0], ["Re", "2d", "1/3", "2/3", 0.5], ["H", "3f", 0.8396, 0, 0], ["H", "6i", 0.1155, 0, 0.1976], ["H", "6k", 0.158, 0.5275, 0.5], ["H", "12l", 0.235, 0.6925, 0.2976]], "relaxed_in": "r²SCAN", "starting_structure": "a guess, made by putting other elements into another crystal's structure, and relaxing or resizing it with learned potentials"}, "values": {"r²SCAN_gap_without_the_coupling_eV": 5.26, "r²SCAN_gap_with_the_coupling_eV": 5.14, "valence_top_at": "near k = (0.33, 0, 0.5)", "conduction_bottom_at": "Γ", "valence_spin_splitting_meV": 12, "valence_spin_splitting_coefficient_α_eV_Å": 0.12, "conduction_spin_splitting_meV": 0, "conduction_spin_splitting_coefficient_α_eV_Å": "under 0.05"}, "ground_state": {"method": "r²SCAN", "program": "dft", "energy_above_hull_meV_per_atom": 0, "magnetic_order": "none"}, "notes_on_the_results": {"notes": ["Without the coupling, neither edge is a threefold level that lies clear of the other bands, so no split-off energy is given.", "Spins at the valence edge: the band's two branches lie 12 meV apart. The edge lies 0.116 Å⁻¹ from L, where time reversal makes them meet, and 6.4 meV higher than the band there. Near L they part by 2αk, with a linear coefficient α of 0.12 eV Å along [1 2 0], 0.06 along [0 0 1], and next to nothing at right angles to both. The spins keep mostly to one axis, along [0 0 1]. Their component along it makes up 100% of their squared length, with each direction of k weighted by its splitting squared. But the spin–orbit field that splits the branches keeps less to one axis than the spins do, since they follow it more fully along some axes than along others. The field's share, which is the largest α² over the sum of α² along α's three principal axes, is 77%, and counts as the overall share. Rashba's pattern makes up 47% of the spins' squared length, with the same weights.", "Spins at the conduction edge: the band's two branches lie within 1 meV of each other. Near Γ they have no splitting that is linear in k, or one with a coefficient under 0.05 eV Å.", "The remaining notes are on the crystal's structure and ground state.", "The crystal's relaxation began in space group Amm2 with 36 atoms in the primitive cell, and ended within 0.03 Å of the higher symmetry of space group P-62m."]}, "run_times": {"this_property": ["r²SCAN+SOC single point with band energies (36 atoms, 24 k-points, with a search for the band edges over many further k-points): 2.4 min on 16 vCPUs (Intel Xeon)."]}}